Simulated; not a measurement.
{"fragment": "CH3NH", "formula": "CH4N", "face": "Mo₅Si₃(110)", "about": "Part of a network of reactions for the thermal atomic layer deposition of Mo5Si3 on itself. The slab was cut from the crystal at rev-vdW-DF2's lattice (a = 9.661, c = 4.905 Å), and is 6.8 Å thick, with its lowest 39% of atoms held and Si outermost. In rev-vdW-DF2 it had the lowest surface energy of 18 endings of 3 low-index faces that aren't polar, each in its smallest cell, at chemical potentials midway between those of the film's equilibria with its two neighbouring solids. In rev-vdW-DF2's tests of this slab with Cl, CO and an adatom, a finer k-mesh than the energies' moved an energy of adsorption by up to 0.01 eV (0.7%), a wider cell (where the site was the same) by 0.010 eV (0.5%), and more held layers by 0.11 eV (5.8%), where the percentages are of those energies' mean size.", "method": "Plane-wave PAW DFT. rev-vdW-DF2 made the structures and vibrations, from starts that learned potentials proposed, and r²SCAN+rVV10, optB88-vdW and RPBE are single points on those structures. optB88-vdW is close kin to rev-vdW-DF2, so their agreement shows little, and RPBE has no dispersion, so it binds large fragments too weakly. A star marks what is adsorbed. Each fragment is alone in its cell on a clean face, where a film that grows is crowded and rough. Energies are electronic, with no zero-point energy unless they say so. The slab is Mo30Si24, with its lowest 21 atoms held, in a cell of 1.01 nm² by 22.5 Å, with a dipole correction. Its k-mesh is 2×2 shifted for structures and 3×3 for energies, which are extrapolated from a Gaussian smearing of 0.2 eV. Each energy had a search for lower electronic states. rev-vdW-DF2's also tested for a magnet, and the other methods have spin only where it found one. Free molecules and solids were relaxed in rev-vdW-DF2 too, in cells and meshes of their own, and each method has one cutoff for them and the slab. Atoms count as bonded within 1.22 times the sum of their covalent radii plus 0.1 Å, and hollows of different stacking aren't told apart. Wavenumbers are with the slab held still, so by the reduced mass the stretch of a bond to one of its atoms is too low, by up to about half where that atom is much the lighter.", "search": "The learned potential PET-MAD relaxed 40 starts, which were made by docking it at random sites. It then tried 16 changes to the lowest. Another learned potential relaxed 96 more starts. DFT relaxed 2 of the proposed structures.", "known_errors": ["Against 9 binding energies of H, O and small molecules on Ru, Rh and Ir, derived from measurements, the mean absolute error was 0.33 eV (29% of the mean size) in rev-vdW-DF2, 0.49 (43%) in r²SCAN+rVV10, 0.33 (29%) in optB88-vdW and 0.29 (25%) in RPBE. In rev-vdW-DF2, all of them were too strong. RPBE's error is mostly that of NH₃ and two alkanes, which it binds too weakly or not at all. In rev-vdW-DF2, 7 differences between them of over 0.2 eV (0.61 on average) were 25% off, and 100% had the right sign. So rev-vdW-DF2 missed our pass mark (0.2 eV and 25%, with differences under 50% off and 85% right in sign). Trends between faces are barely tested. No measured case had a halogen, a precursor or a large ligand, or was on Mo or a compound.", "A random 75 early fragments were searched again, about three times as hard and from another seed. In rev-vdW-DF2 that found a state over 0.1 eV lower (3% of a mean formation energy) in 6 of them, by at most 0.8 eV. The larger ones among them had had about 50 to 65 starts on PET-MAD, where later ones have 112."], "formation_energy_eV": {"reaction": "CH4(g) + NH3(g) → CH3NH* + 1.5 H2(g)", "rev-vdW-DF2": -0.41, "r²SCAN+rVV10": -0.34, "optB88-vdW": -0.47, "RPBE": 0.42, "range": "0.89 eV, 217% of their mean size (0.13 eV without RPBE)", "signs": "differ, but only by RPBE's"}, "in_rev-vdW-DF2": {"bonded": "N to 2 Mo", "bonds_to_the_slab_Å": {"N5–Mo(s)": [2.15, 2.15]}, "own_bonds_Å": {"C1–H2": 1.1, "C1–H3": 1.1, "C1–H4": 1.1, "C1–N5": 1.47, "N5–H6": 1.02}, "bader_charge_e": -0.42, "bader_charges_e": {"C1": 0.31, "H2": 0.01, "H3": 0.01, "H4": 0.01, "N5": -1.11, "H6": 0.35}, "work_function_eV": {"clean": 4.92, "with_it": 4.46}, "d_band_centre_of_the_bonded_atoms_when_clean_eV": -0.32, "largest_move_of_a_slab_atom_Å": 0.17, "wavenumbers_cm-1": "124 147 181 296 383 464 762 1021 1038 1088 1334 1389 1423 1431 2906 2971 2981 3349", "poses_and_their_eV_above_it_on_the_structures_mesh": [["N to 2 Mo", 0.0], ["N to 2 Si", 0.68]], "structure_Å": "C1 0.00 0.00 1.95; H2 -0.70 -0.56 2.59; H3 0.74 -0.71 1.55; H4 0.54 0.74 2.57; N5 -0.72 0.67 0.85; H6 -1.40 1.30 1.28; Mo(s) 0.23 1.58 -0.85; Mo(s) -1.56 -0.34 -0.85"}, "run_times": ["a search for a fragment's poses with the learned potential PET-MAD (60 atoms): 159 s on 16 vCPUs (AMD EPYC).", "relaxations with a learned potential, and not DFT (60 atoms): 10 s on one shared H100.", "rev-vdW-DF2 relaxation of a slab, 3 runs (54 to 60 atoms): 20 to 124 s each on 16 vCPUs (AMD EPYC).", "rev-vdW-DF2 single point on a slab, with a search for lower electronic states, 3 runs (54 to 60 atoms): 14 to 193 s each on 16 vCPUs (AMD EPYC, Intel Xeon).", "r²SCAN+rVV10 single point on a slab, with a search for lower electronic states, 2 runs (54 to 60 atoms): 73 to 105 s each on 16 vCPUs (AMD EPYC, Intel Xeon).", "optB88-vdW single point on a slab, with a search for lower electronic states, 2 runs (54 to 60 atoms): 19 to 27 s each on 16 vCPUs (AMD EPYC).", "RPBE single point on a slab, with a search for lower electronic states, 2 runs (54 to 60 atoms): 16 to 21 s each on 16 vCPUs (AMD EPYC).", "rev-vdW-DF2 force constants of an adsorbate by finite differences in the DFT code (60 atoms): 511 s on 16 vCPUs (Intel Xeon)."]}